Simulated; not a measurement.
{"formula": "PON3H6", "space_group": "P2_1/c", "property": "relaxed structure and formation energy", "method": {"name": "r²SCAN+rVV10", "program": "dft", "known_error": "On molecular and organic crystals with hydrogen in our tests, none with a Hubbard U, it put 14 formation energies 0.1 eV per atom below their measured enthalpies, and made volumes 5% too small, on average. Its competing phases and elements may have used any of our builds. Put on one zero, their energies agreed within 0.13 meV per atom in nine of ten, but about one magnetic run in fifty ended in another state."}, "notes": ["The hull is built from a list of measured and predicted phases of these elements, in the same method. Most of those were relaxed by a learned potential and then loosely by DFT, which in a few left the potential's cell as it was.", "The formation energy leaves out zero-point energy, which matters with so much hydrogen, and in our tests those of compounds rich in N–H bonds lay 0.06 to 0.19 eV per atom below their measured enthalpies.", "The cohesive energy is relative to free atoms, and not to free molecules.", "A label such as N1 counts that element's sites, in the structure's order.", "Our list of phases has no other structure of this formula, so none was compared.", "In a crystal of molecules, the gap in r²SCAN+rVV10 was typically 35 to 45% narrower than by G₀W₀ in our tests."], "structure": {"cell": {"a": 8.19, "b": 8.565, "c": 5.35, "beta": 95.66}, "sites": [["P", "4e", 0.25, 0.0292, 0.3294], ["O", "4e", 0.2358, 0.5611, 0.0675], ["N", "4e", 0.0903, 0.1478, 0.2842], ["N", "4e", 0.2811, 0.5933, 0.6042], ["N", "4e", 0.4017, 0.1539, 0.3158], ["H", "4e", 0.0201, 0.6003, 0.1836], ["H", "4e", 0.0832, 0.2108, 0.1213], ["H", "4e", 0.246, 0.7066, 0.618], ["H", "4e", 0.2719, 0.555, 0.4231], ["H", "4e", 0.4046, 0.2407, 0.4468], ["H", "4e", 0.5153, 0.1058, 0.3149]], "relaxed_in": "r²SCAN+rVV10", "before_relaxation": {"source": "a measured one from the Crystallography Open Database", "space_group": "P2_1/c", "cell": {"a": 8.4, "b": 8.77, "c": 5.42, "beta": 94.5}, "sites": [["P", "4e", 0.2489, 0.0272, 0.3305], ["O", "4e", 0.2364, 0.5605, 0.0661], ["N", "4e", 0.0951, 0.1446, 0.2908], ["N", "4e", 0.2735, 0.5924, 0.6054], ["N", "4e", 0.3984, 0.1476, 0.3113], ["H", "4e", 0.0007, 0.6109, 0.1847], ["H", "4e", 0.0985, 0.2012, 0.154], ["H", "4e", 0.2487, 0.6922, 0.6217], ["H", "4e", 0.2662, 0.5707, 0.4561], ["H", "4e", 0.3931, 0.227, 0.4221], ["H", "4e", 0.4912, 0.1083, 0.2984]]}}, "values": {"formation_energy_eV_per_atom": -0.69, "energy_above_hull_meV_per_atom": 3, "cohesive_energy_eV_per_atom": 3.85, "band_gap_eV": 5.32, "gap_is_direct": true, "least_direct_gap_eV": 5.32, "density_g_per_cm3": 1.69, "volume_Å3_per_atom": 8.49, "magnetic_order": "none", "dimensions_of_bonding": 0, "is_polar": false, "nearest_neighbours_Å": {"N–H": 1.02, "P–O": 1.5}, "neighbours": {"P": "1 O at 1.50 Å and 3 N (1 at 1.64 and 2 at 1.65 Å)", "O": "1 P at 1.50 Å", "N1, N2 and N3": "2 H at 1.02 Å (110 to 112° apart) and 1 P at 1.64 to 1.65 Å", "H1 and H4": "1 N at 1.02 Å, facing 1 O at 1.90 to 1.96 Å (N–H···O 159 to 164°)", "H2 and H5": "1 N at 1.02 Å, facing 1 N at 2.17 to 2.18 Å (N–H···N 158 to 175°)", "H3 and H6": "1 N at 1.02 Å, facing 1 O at 2.01 to 2.11 Å (N–H···O 158 to 161°)"}, "lowest_mixture_of_other_formulas": [{"formula": "NH4PO2N2H4", "space_group": "P2_1/c", "share_of_atoms": 0.636, "formation_energy_eV_per_atom": -0.828, "structure_is_from": "the Materials Project"}, {"formula": "P3N9H12", "space_group": "P2_1/c", "share_of_atoms": 0.364, "formation_energy_eV_per_atom": -0.457, "structure_is_from": "the Materials Project"}], "energy_above_that_mixture_meV_per_atom": 3}, "measured": ["Measured at an unlisted temperature: a = 8.400 Å, b = 8.770 Å, c = 5.420 Å and β = 94.50° (Journal of the Chemical Society A: Inorganic, Physical, Theoretical, page 1804, 1969; COD 1527201). The relaxed volume is 6.2% smaller. In the measured cell, the relaxed fractional coordinates put every atom but H within 0.07 Å of its measured place, and every H within 0.24 Å. A measured place of H is often rough, above all where it was found with X-rays, which hardly see H and put it too near the atom that it is bonded to.", "Measured: volume 9.05 Å³/atom (diffraction)."], "notes_on_the_results": {"notes": ["DFT reaches this structure both by itself and after a learned potential has taken the relaxation's first steps. No distortion of lower symmetry was looked for, except any that an order of spins or orbitals brings, so the crystal may be unstable against one.", "Its volume ends 6% smaller than in the measured structure from which it began. The calculation leaves out thermal and zero-point expansion.", "The strongest bonds, judged by their lengths, form separate PON₃H₆ groups, and the shortest contact between those is O–H at 1.90 Å. Between atoms other than H it is O–N at 2.87 Å.", "The formation energy is relative to black P (measured enthalpies usually start from red P or else from white P, which lies higher), O₂ molecules, N₂ molecules and H₂ molecules.", "The relaxed crystal is itself among the listed phases, one from the Materials Project, and the Materials Project or the COD lists a sample in its space group.", "No moments survive from a start with parallel spins.", "The band gap is direct, at Γ."]}, "run_times": {"relaxation_and_ground_state": ["The learned potential PET-MAD, first guess at the structure, which DFT may not use (44 atoms): 21 s on 4 vCPUs (AMD EPYC).", "r²SCAN+rVV10 single point, 2 runs (44 atoms, 24 k-points, spin-polarised): 9 to 10 s each on 16 vCPUs (AMD EPYC).", "r²SCAN+rVV10 relaxation, 4 runs (44 atoms): from 10 s (20 k-points, 6 steps) to 18 s (24 k-points, 13 steps) on 16 vCPUs (AMD EPYC), summing to 56 s.", "r²SCAN+rVV10 single point with band energies, 2 runs (44 atoms, 24 k-points): 6 s (bands at 5 k-points) and 15 s (bands at 76 k-points) on 16 vCPUs (AMD EPYC).", "Together these used 27 vCPU-minutes."]}}